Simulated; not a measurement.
{"material": "amorphous SiO₂/largely crystalline HfO₂ with an oxide layer of 75% B and 25% Ce", "family": "dipole layers between amorphous silica and largely crystalline hafnia", "design": {"dopant": "B", "codopant": "Ce", "share": 25}, "added_cations_1e14_per_cm2": {"B": 5.44, "Ce": 1.81}, "method": "Learned potentials made this structure. NEP89 quenched the two films, and PET-MAD relaxed them, and then, with every mass set to 25 u, melted the middle of the stack at 5000 K, held it at 3200 K for 4.5 ps, cooled it to 1400 K in 9 ps and then to 100 K, and relaxed it. r²SCAN at 500 eV (PAW, Γ point, dipole correction) then relaxed it for up to 12 steps, towards 0.12 eV/Å. Atoms tagged 0 stayed where the potentials put them, and those tagged 2 moved as one body. The undoped stacks' and crystalline oxides' values were calculated beforehand in the DFT code, with the same PAW files. A threshold shift is the vacuum step of a blank, which is the same stack with a layer of HfO₂, less this stack's.", "check_against_measurements": "This method missed its check: for six elements, differences between mean shifts were 0.32 V off, where 0.25 was allowed and predicting no change gives 0.44. That supports a large change's direction, and not its size. The other quantities are unchecked. No measured shift was compared for B. No measured shift was compared for Ce.", "limits": "There is no silicon channel, gate metal or fixed charge, and the layer was put at the interface by hand. The potentials have no explicit long-range electrostatics. PET-MAD's energies favour large dipoles more than r²SCAN's do, so it probably exaggerates differences between layers. The slab's free faces can set its gap. The melt's height is fixed by an assumed volume for each oxide, which the added thickness mostly repeats.", "note": "This is one small glass. Its step scatters from glass to glass by 0.6 to 1.2 V, depending on the layer, so only the mean of many is a prediction. A state's shares are as the DFT code divides it among the atoms, and another division would give other shares.", "zero_of_the_shifts": "The blank only adds HfO₂ to HfO₂, which should shift nothing, yet its vacuum step lies 0.26 ± 0.05 V from that of the stack with no layer, for an unknown cause. So the zero of these shifts is unsure by about that much, and those from the blank were mostly more negative than the measured ones.", "threshold_shift_of_all_cells_V": {"mean": -0.508, "standard_error": 0.073, "cells": 122, "mean_from_the_stack_with_no_layer": -0.241}, "r2SCAN": {"vacuum_step_hafnia_less_silica_eV": -1.685, "slab_gap_eV": 2.152, "highest_filled_state_shares": {"O": 0.94, "Si": 0.0, "Hf": 0.03, "B": 0.02, "Ce": 0.0}, "lowest_empty_state_shares": {"O": 0.03, "Si": 0.0, "Hf": 0.0, "B": 0.0, "Ce": 0.97}, "threshold_shift_V": 0.316, "largest_force_left_eV_per_angstrom": 0.083, "dopants": {"B": {"effective_coordination_number": 2.91, "oxygen_bond_angstrom": 1.369, "share_of_its_oxygens_on_Si": 0.25, "share_of_its_oxygens_on_Hf": 0.56}, "Ce": {"effective_coordination_number": 4.23, "oxygen_bond_angstrom": 2.138, "share_of_its_oxygens_on_Si": 0.44, "share_of_its_oxygens_on_Hf": 0.22}}, "Si_O_Si_bridges": 44, "oxygens_on_one_Si": 8, "O_O_bonds": 0}, "structure_from_the_learned_potentials": {"cell_angstrom": [10.5, 10.5, 29.0], "elements": "O O Si O O O O Si Si O O Si O O O Si O O Si Si Si O O Si O O O Si O O Si Si O O O O O Si Si O O O Si Si O O Si O O Si O O O O O O O O O Si O Si Si O O O O Si Si O O Si Hf O O O Hf Hf O O O Hf O Hf O Hf Hf O O Hf Hf O O O O Hf O O O O Hf Hf O Hf Hf O O O O O O O O O Hf Hf Hf Hf O O O O O Hf O O Hf O O O O Hf O O O Hf Hf O O O Hf O O O O O B B Ce O O O B O O O O O B Ce O O B O B", "tags": "100010111010110001101101111100110011101101010001000101011110010100001000112212121111212222222122211212122112112211121222122111111112122211221221111111111111111111111", "positions_angstrom": [[9.678, 2.672, 10.551], [0.514, 7.755, 8.042], [7.578, 5.099, 6.081], [5.448, 2.96, 7.435], [10.262, 10.437, 10.954], [6.96, 9.418, 5.864], [9.396, 7.899, 11.654], [9.377, 3.418, 11.99], [2.599, 0.588, 9.442], [1.35, 4.02, 5.496], [3.252, 8.088, 11.023], [0.034, 3.964, 6.481], [1.29, 1.516, 9.542], [3.195, 1.148, 13.794], [3.249, 5.728, 5.727], [6.077, 6.374, 8.334], [7.47, 6.648, 5.507], [9.904, 6.182, 9.788], [10.263, 1.26, 10.004], [3.808, 7.034, 6.491], [5.01, 4.917, 10.718], [5.788, 3.981, 11.778], [5.039, 7.69, 5.662], [6.448, 2.488, 11.942], [1.166, 6.552, 11.797], [7.803, 9.753, 10.454], [6.461, 1.564, 10.583], [3.154, 4.644, 15.127], [6.71, 7.757, 7.768], [0.316, 5.029, 7.672], [6.558, 0.102, 9.826], [4.059, 9.466, 11.238], [4.504, 6.445, 7.865], [2.979, 3.756, 7.568], [7.927, 2.868, 12.442], [3.016, 0.172, 10.946], [9.421, 5.071, 12.004], [4.164, 3.02, 8.392], [10.076, 6.436, 11.38], [8.695, 10.092, 12.935], [4.05, 3.232, 5.244], [2.031, 6.205, 9.417], [5.555, 2.891, 5.829], [9.034, 9.49, 11.482], [9.461, 0.794, 8.675], [3.743, 1.508, 8.8], [9.966, 0.881, 7.145], [5.268, 9.655, 10.168], [0.534, 10.145, 6.833], [2.902, 4.169, 5.976], [2.411, 9.718, 8.572], [5.984, 5.99, 9.923], [6.595, 4.036, 5.316], [1.891, 4.067, 14.381], [0.008, 2.388, 6.869], [5.7, 1.613, 13.08], [8.743, 9.702, 15.228], [3.74, 5.65, 11.398], [4.24, 5.459, 14.279], [0.559, 6.25, 8.683], [9.084, 4.483, 5.915], [4.659, 0.531, 13.684], [1.488, 8.949, 7.486], [4.416, 3.86, 9.691], [8.576, 0.774, 6.335], [6.12, 1.372, 5.654], [6.996, 5.216, 7.616], [7.029, 0.372, 6.59], [2.542, 6.632, 10.914], [2.605, 8.134, 6.6], [6.599, 0.377, 8.214], [6.583, 7.89, 6.143], [1.69, 1.77, 18.388], [2.918, 8.909, 20.087], [6.468, 5.496, 23.748], [1.549, 0.248, 21.942], [4.216, 3.769, 19.567], [2.66, 8.995, 22.224], [10.354, 4.134, 17.744], [9.326, 3.746, 21.744], [3.924, 3.387, 15.84], [1.51, 5.456, 18.409], [6.73, 5.701, 16.185], [9.32, 3.787, 19.635], [4.026, 1.998, 23.712], [1.538, 8.976, 18.589], [0.074, 0.245, 23.329], [4.079, 0.249, 21.748], [9.274, 1.998, 23.703], [2.663, 1.998, 22.233], [7.91, 5.495, 22.22], [9.273, 5.501, 23.699], [6.469, 8.991, 23.748], [2.998, 1.912, 20.104], [1.217, 1.996, 23.756], [5.324, 0.242, 23.333], [4.076, 3.745, 21.749], [0.424, 0.076, 18.117], [8.994, 2.295, 16.958], [6.795, 3.744, 21.941], [4.324, 7.26, 19.652], [5.323, 7.243, 23.326], [0.176, 8.968, 20.025], [5.324, 3.744, 23.334], [7.912, 1.995, 22.226], [2.547, 3.662, 18.354], [5.069, 4.276, 17.718], [1.546, 3.746, 21.943], [8.143, 7.26, 18.143], [3.82, 7.757, 15.821], [9.324, 7.245, 21.737], [6.796, 0.244, 21.939], [10.452, 2.828, 13.008], [0.463, 7.271, 18.109], [7.201, 1.94, 17.97], [0.071, 3.746, 23.332], [6.939, 8.906, 18.446], [2.66, 5.498, 22.226], [1.216, 5.498, 23.75], [9.328, 0.25, 21.741], [8.164, 5.581, 20.09], [4.074, 7.243, 21.742], [6.469, 1.992, 23.752], [4.364, 0.315, 19.577], [8.202, 1.946, 20.047], [0.178, 2.099, 19.649], [9.519, 0.254, 19.631], [5.44, 2.038, 19.304], [5.147, 0.076, 15.173], [2.881, 5.6, 19.993], [0.163, 0.14, 14.22], [0.071, 7.245, 23.324], [8.182, 8.952, 20.105], [1.543, 7.246, 21.932], [4.026, 8.994, 23.699], [7.91, 8.995, 22.218], [6.778, 5.63, 18.242], [5.465, 9.095, 19.86], [6.794, 7.245, 21.931], [1.218, 8.993, 23.748], [9.525, 7.208, 19.647], [9.275, 8.996, 23.694], [4.024, 5.498, 23.704], [6.032, 2.502, 16.467], [0.846, 2.354, 16.563], [5.41, 5.489, 19.845], [10.154, 2.947, 16.997], [3.164, 6.979, 16.644], [5.686, 6.866, 14.949], [5.576, 7.345, 18.059], [2.924, 7.304, 18.0], [7.305, 8.074, 14.129], [9.423, 10.16, 14.106], [8.094, 0.098, 18.192], [7.668, 3.838, 18.438], [6.688, 9.063, 16.178], [2.931, 0.15, 18.162], [2.597, 5.714, 16.364], [5.039, 3.386, 16.633], [1.319, 1.962, 14.286], [5.573, 10.468, 17.596], [0.17, 5.414, 19.883], [5.714, 10.111, 16.281], [4.627, 9.661, 12.758], [7.644, 8.942, 15.073]]}, "structure_after_r2SCAN": {"cell_angstrom": [10.5, 10.5, 29.0], "elements": "O O Si O O O O Si Si O O Si O O O Si O O Si Si Si O O Si O O O Si O O Si Si O O O O O Si Si O O O Si Si O O Si O O Si O O O O O O O O O Si O Si Si O O O O Si Si O O Si Hf O O O Hf Hf O O O Hf O Hf O Hf Hf O O Hf Hf O O O O Hf O O O O Hf Hf O Hf Hf O O O O O O O O O Hf Hf Hf Hf O O O O O Hf O O Hf O O O O Hf O O O Hf Hf O O O Hf O O O O O B B Ce O O O B O O O O O B Ce O O B O B", "tags": "100010111010110001101101111100110011101101010001000101011110010100001000112212121111212222222122211212122112112211121222122111111112122211221221111111111111111111111", "positions_angstrom": [[9.668, 2.661, 10.563], [0.514, 7.755, 8.042], [7.578, 5.099, 6.081], [5.448, 2.96, 7.435], [10.237, 10.438, 10.975], [6.96, 9.418, 5.864], [9.388, 7.887, 11.654], [9.376, 3.407, 12.003], [2.6, 0.587, 9.444], [1.35, 4.02, 5.496], [3.254, 8.084, 11.066], [0.034, 3.964, 6.481], [1.284, 1.504, 9.559], [3.195, 1.1, 13.935], [3.249, 5.728, 5.727], [6.077, 6.374, 8.334], [7.47, 6.648, 5.507], [9.91, 6.173, 9.793], [10.254, 1.251, 10.011], [3.808, 7.034, 6.491], [5.01, 4.907, 10.719], [5.791, 3.961, 11.771], [5.039, 7.69, 5.662], [6.443, 2.467, 11.967], [1.16, 6.541, 11.8], [7.795, 9.731, 10.445], [6.457, 1.538, 10.613], [3.148, 4.633, 15.271], [6.71, 7.757, 7.768], [0.316, 5.029, 7.672], [6.55, 0.09, 9.827], [4.058, 9.472, 11.259], [4.504, 6.445, 7.865], [2.979, 3.756, 7.568], [7.929, 2.845, 12.466], [3.012, 0.171, 10.951], [9.401, 5.062, 12.006], [4.164, 3.02, 8.392], [10.07, 6.422, 11.385], [8.64, 10.046, 12.946], [4.05, 3.232, 5.244], [2.031, 6.218, 9.424], [5.555, 2.891, 5.829], [9.015, 9.474, 11.485], [9.461, 0.794, 8.675], [3.743, 1.508, 8.8], [9.966, 0.881, 7.145], [5.258, 9.647, 10.174], [0.534, 10.145, 6.833], [2.902, 4.169, 5.976], [2.411, 9.718, 8.572], [5.979, 5.987, 9.926], [6.595, 4.036, 5.316], [1.874, 4.071, 14.531], [0.008, 2.388, 6.869], [5.673, 1.627, 13.12], [8.635, 9.843, 15.273], [3.737, 5.636, 11.406], [4.251, 5.41, 14.406], [0.559, 6.25, 8.683], [9.084, 4.483, 5.915], [4.667, 0.517, 13.749], [1.488, 8.949, 7.486], [4.411, 3.858, 9.692], [8.576, 0.774, 6.335], [6.12, 1.372, 5.654], [6.996, 5.216, 7.616], [7.029, 0.372, 6.59], [2.543, 6.629, 10.924], [2.605, 8.134, 6.6], [6.599, 0.377, 8.214], [6.583, 7.89, 6.143], [1.647, 1.762, 18.528], [2.884, 8.891, 20.238], [6.439, 5.474, 23.903], [1.52, 0.226, 22.097], [4.194, 3.742, 19.718], [2.631, 8.973, 22.379], [10.352, 4.097, 17.898], [9.297, 3.724, 21.898], [3.907, 3.378, 15.991], [1.491, 5.432, 18.558], [6.745, 5.651, 16.372], [9.306, 3.757, 19.789], [3.997, 1.976, 23.867], [1.51, 8.96, 18.739], [0.045, 0.222, 23.484], [4.05, 0.226, 21.903], [9.246, 1.975, 23.858], [2.634, 1.975, 22.388], [7.881, 5.473, 22.375], [9.244, 5.478, 23.854], [6.441, 8.969, 23.904], [2.96, 1.891, 20.255], [1.188, 1.974, 23.911], [5.296, 0.22, 23.488], [4.048, 3.723, 21.904], [0.386, 0.061, 18.282], [8.971, 2.285, 17.1], [6.767, 3.721, 22.096], [4.297, 7.237, 19.813], [5.294, 7.22, 23.481], [0.149, 8.949, 20.176], [5.295, 3.722, 23.489], [7.883, 1.972, 22.381], [2.528, 3.641, 18.504], [5.051, 4.251, 17.881], [1.518, 3.724, 22.098], [8.13, 7.244, 18.296], [3.96, 7.69, 15.991], [9.295, 7.222, 21.892], [6.767, 0.222, 22.094], [10.48, 2.849, 13.009], [0.453, 7.245, 18.28], [7.183, 1.924, 18.096], [0.042, 3.723, 23.487], [6.904, 8.883, 18.581], [2.631, 5.475, 22.381], [1.187, 5.476, 23.905], [9.299, 0.227, 21.896], [8.139, 5.564, 20.243], [4.045, 7.221, 21.897], [6.44, 1.97, 23.907], [4.317, 0.294, 19.724], [8.173, 1.916, 20.2], [0.151, 2.08, 19.81], [9.479, 0.228, 19.784], [5.404, 1.998, 19.43], [5.237, 0.013, 15.2], [2.848, 5.589, 20.139], [0.072, 0.201, 14.246], [0.042, 7.223, 23.479], [8.148, 8.932, 20.25], [1.514, 7.224, 22.087], [3.997, 8.971, 23.854], [7.881, 8.972, 22.373], [6.765, 5.603, 18.429], [5.431, 9.099, 19.998], [6.765, 7.223, 22.086], [1.189, 8.97, 23.904], [9.504, 7.187, 19.798], [9.246, 8.974, 23.849], [3.996, 5.476, 23.859], [6.013, 2.488, 16.604], [0.823, 2.323, 16.682], [5.377, 5.451, 20.025], [10.141, 2.92, 17.137], [3.229, 6.954, 16.793], [5.773, 6.754, 15.028], [5.573, 7.302, 18.265], [2.931, 7.303, 18.13], [7.454, 7.954, 14.316], [9.335, 10.21, 14.124], [8.055, 0.076, 18.341], [7.653, 3.807, 18.608], [6.689, 8.984, 16.291], [2.889, 0.145, 18.308], [2.622, 5.709, 16.502], [5.023, 3.374, 16.784], [1.297, 1.973, 14.367], [5.531, 10.407, 17.659], [0.145, 5.386, 20.031], [5.712, 10.042, 16.355], [4.628, 9.683, 12.775], [7.655, 8.921, 15.204]]}, "run_times": ["melt and quench of 2 cells with the learned potential PET-MAD, 64 runs (165 atoms): 2,127 to 4,550 s each on 4 vCPUs (AMD EPYC, Intel Xeon).", "r²SCAN relaxation, 126 runs (165 atoms): 375 to 9,217 s each on 16 vCPUs (AMD EPYC, Intel Xeon).", "HSE06 single point, 3 runs (165 atoms): 893 to 955 s each on 16 vCPUs (Intel Xeon).", "r²SCAN relaxation, with no result as it passed its time limit: 21,604 s on 16 vCPUs (Intel Xeon)."]}